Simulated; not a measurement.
{"formula": "C4H9N4Sb", "space_group": "P-1", "property": "effective masses", "method": {"name": "r²SCAN+rVV10 without spin–orbit coupling or phonons, as the bare bands' conductivity masses, averaged over each edge's carriers at 300 K", "program": "The DFT code and BoltzTraP2 26.3.1"}, "notes": ["A carrier's mass is the harmonic mean over directions.", "The distance to the next band is the least at one k-point, among the states within 0.1 eV of the edge.", "Spin–orbit coupling on its heavy atoms can change the masses markedly.", "Coordinates of k are in the reciprocal axes of the conventional cell.", "The remaining notes are on the crystal's structure and ground state.", "r²SCAN makes azides too stable beside N₂. So an azide can seem stable though the real one would release energy by giving off N₂.", "In a crystal of molecules, the gap in r²SCAN+rVV10 was typically 35 to 45% narrower than by G₀W₀ in our tests."], "caution": "Some of these results are doubtful; see the notes after them.", "structure": {"cell": {"a": 6.589, "b": 6.842, "c": 8.566, "alpha": 98.18, "beta": 97.39, "gamma": 102.18}, "sites": [["Sb", "2i", 0.1426, 0.3401, 0.0063], ["C", "2i", 0.0663, 0.7777, 0.3929], ["C", "2i", 0.2201, 0.7164, 0.2865], ["C", "2i", 0.3461, 0.585, 0.3679], ["C", "2i", 0.3708, 0.9056, 0.2572], ["N", "2i", 0.0613, 0.8605, 0.8652], ["N", "2i", 0.1009, 0.5987, 0.1334], ["N", "2i", 0.2012, 0.7808, 0.8328], ["N", "2i", 0.3308, 0.6995, 0.8041], ["H", "2i", -0.0232, 0.875, 0.3378], ["H", "2i", 0.0437, 0.3569, 0.5877], ["H", "2i", 0.151, 0.8635, 0.5087], ["H", "2i", 0.2429, 0.4436, 0.3833], ["H", "2i", 0.284, 1.0041, 0.2015], ["H", "2i", 0.4268, 0.6651, 0.4863], ["H", "2i", 0.4655, 0.5475, 0.299], ["H", "2i", 0.4655, 0.9939, 0.3689], ["H", "2i", 0.4771, 0.8621, 0.1777]], "relaxed_in": "r²SCAN+rVV10", "starting_structure": "a measured one from the Crystallography Open Database"}, "values": {"electron_mass_mₑ": 1.4, "electron_masses_by_direction_mₑ": {"at 10° from a": 0.83, "at 3° from b": 1.4, "at 2° from the normal to the ab plane": 5.0}, "electron_density_of_states_mass_mₑ": 1.6, "effective_density_of_conduction_states_at_300_K_per_cm3": 4.9e+19, "conduction_bottom_at": "zone-boundary point k = (0.5, 0, −0.5)", "distance_to_the_next_conduction_band_eV": 0.28, "hole_mass_mₑ": 11, "hole_masses_by_direction_mₑ": {"at 18° from the normal to the bc plane": 6.7, "at 21° from [1−10]": 10, "at 6° from c": 32}, "hole_density_of_states_mass_mₑ": 10, "effective_density_of_valence_states_at_300_K_per_cm3": 8.1e+20, "valence_top_at": "near k = (0.19, 0.12, −0.27)", "distance_to_the_next_valence_band_eV": 0.03}, "ground_state": {"method": "r²SCAN+rVV10", "program": "dft", "energy_above_hull_meV_per_atom": 255, "magnetic_order": "none"}, "notes_on_the_results": {"notes": ["The remaining notes are on the crystal's structure and ground state.", "Its volume ends 6% smaller than in the measured structure from which it began. The calculation leaves out thermal and zero-point expansion."], "on_the_method": {"known_error": "We have no test on crystals of molecules or on bands as narrow as its holes', whose masses depend strongly on the functional, and whose real carriers often hop as small polarons."}}, "run_times": {"this_property": ["r²SCAN+rVV10 single point with band energies, 6 runs (36 atoms, 30 k-points): from 5 s (bands at 1 k-point) to 61 s (bands at 320 k-points) on 16 vCPUs, summing to 2.8 min.", "BoltzTraP2, band interpolation and Boltzmann transport (36 atoms, 4 bands, 591 irreducible k-points): 5 s on 4 vCPUs (Intel Xeon).", "Together these used 45 vCPU-minutes."]}}